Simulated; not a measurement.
{"formula": "La3Cu4P4O2", "space_group": "I4/mmm", "property": "surface energy and work function", "of": {"face": "(1 0 1)", "termination": "half a plane of La, with Cu at 0.37 Å beneath it as cut"}, "method": {"name": "r²SCAN on a slab", "program": "dft", "known_error": "In our r²SCAN tests, work functions were 0.2 eV too low on average and up to 0.7 (37 faces of 16 crystals), and five elements' mean surface energies within 21% of measurement; compounds' are untested."}, "notes": ["The surface stress is rough: in our test on one face of a metal, it went from 0.8 to 1.9 N/m with the mesh and the thickness.", "The cut leaves half of one plane on each side, and a face that ends in a whole plane can have very different values.", "The cut breaks 14.6 La–P (3.07 to 3.38 Å), 7.3 Cu–Cu (2.86 Å), 7.3 Cu–P (2.34 to 2.45 Å), 7.3 La–Cu (3.22 Å) and 3.6 La–O (2.37 Å) bonds per nm², for the two new faces together.", "The slab is bare and stoichiometric. A learned potential (PET-OMat) chose its cut and starting positions, from which r²SCAN relaxed it. A reconstruction may have been missed, and no other thickness was tried."], "structure": {"cell": {"a": 4.042, "c": 26.889}, "sites": [["La", "2a", 0, 0, 0], ["La", "4e", 0, 0, 0.296], ["Cu", "8g", 0, 0.5, 0.0934], ["P", "4e", 0, 0, 0.1369], ["P", "4e", 0, 0, 0.4581], ["O", "4d", 0, 0.5, 0.25]], "relaxed_in": "r²SCAN", "starting_structure": "a calculated one from the Materials Project", "slab": {"atoms": 78, "thickness_A": 12.0, "surface_cell": {"a": 8.08, "b": 13.75, "gamma": 98.5}}}, "values": {"surface_energy_J_per_m2": 1.1, "work_function_eV": 3.21, "tensile_surface_stress_averaged_over_directions_N_per_m": 0.6, "outer_atoms_move_out_from_slab_middle_A": {"La": -0.17}}, "ground_state": {"method": "r²SCAN", "program": "dft", "energy_above_hull_meV_per_atom": 0, "magnetic_order": "none"}, "notes_on_the_results": {"notes": ["Another cut of this face gives 1.06 J/m²."]}, "run_times": {"this_property": ["The learned potential PET-OMat, first guess at the structure, which DFT may not use (13 atoms): 9 s on 4 vCPUs (AMD EPYC).", "The learned potential PET-OMat, screening and relaxations of candidate slabs, 3 runs (at most 112 atoms): from 42 s (1 face) to 4.0 min (13 faces) on 16 vCPUs (AMD EPYC), summing to 6.1 min.", "r²SCAN relaxation in a fixed cell, 4 runs (cell with vacuum): from 13 s (13 atoms, 81 k-points, 5 steps) to 3.2 min (78 atoms, 15 k-points, 6 steps) on 16 vCPUs (AMD EPYC), summing to 6.6 min.", "r²SCAN single point, 7 runs: from 28 s (13 atoms, 980 k-points) to 2.4 min (78 atoms, 28 k-points, cell with vacuum) on 16 vCPUs (AMD EPYC), summing to 8.8 min.", "r²SCAN single point (13 atoms, 196 k-points, cell with vacuum): 35 s on 4 vCPUs (AMD EPYC).", "Together these used 5.8 vCPU-hours.", "These runs were for 4 cuts of its faces together."]}}